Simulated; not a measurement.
{"step": "Ni(CH2CHCH2)(Cp)* → Ni(CH2CHCH)(Cp)* + H*", "covered_by": "CH3*, 5 in the cell, or 5.3 a nm²", "abbreviations": {"Cp": "cyclopentadienyl, C5H5"}, "face": "NiAl(110)", "about": "Part of a network of reactions for the thermal atomic layer deposition of NiAl on itself. The slab was cut from the crystal at rev-vdW-DF2's lattice (a = 2.881 Å), and is 6.2 Å thick, with its lowest 50% of atoms held and Al and Ni outermost. In rev-vdW-DF2 it had the lowest surface energy of 8 endings of 5 low-index faces that aren't polar, each in its smallest cell, at chemical potentials midway between those of the film's equilibria with its two neighbouring solids. In rev-vdW-DF2's tests of this slab with Cl, CO and an adatom, a finer k-mesh than the energies' moved an energy of adsorption by up to 0.02 eV (1.2%), a wider cell (where the site was the same) by 0.01 eV (1.1%), and more held layers by 0.04 eV (2.9%), where the percentages are of those energies' mean size.", "method": "Plane-wave PAW DFT in our DFT code. rev-vdW-DF2 made the structures and vibrations, from starts that learned potentials proposed, and r²SCAN+rVV10, optB88-vdW and RPBE are single points on those structures. optB88-vdW is close kin to rev-vdW-DF2, so their agreement shows little. RPBE has no dispersion, so it binds large fragments too weakly, to the slab and to each other. A star marks what is adsorbed. Energies are electronic, with no zero-point energy unless they say so. PET-MAD ran with D3 dispersion. The slab is Al32Ni32, with its lowest 32 atoms held, in a cell of 0.94 nm² by 27.5 Å, with a dipole correction. Its k-mesh is 2×2 shifted for structures and 3×3 for energies, which are extrapolated from a Gaussian smearing of 0.2 eV. Each energy had a search for lower electronic states. rev-vdW-DF2's also tested for a magnet, and the other methods have spin only where it found one. In a bond or a structure the slab's atoms are marked (s) and the layer's (l), and z is from the slab's highest atom under the layer alone. Atoms count as bonded within 1.22 times the sum of their covalent radii plus 0.1 Å, and hollows of different stacking aren't told apart. Wavenumbers are with the slab held still, so by the reduced mass the stretch of a bond to one of its atoms is too low, by up to about half where that atom is much the lighter. The layer is held still too, so the stretch of a heavy atom's bond to one of its light atoms can be several times too low. The layer's copies are spectators, and whatever the equation names is added to them. Every structure has that same count, which stay whole on the slab but are arranged anew, and its energy is taken against the layer alone, as its own search arranged it, which needn't be the lowest way. What is added can squeeze the spectators into the rest of a small cell, which can cost more than on a wide face at this coverage. Only a metal atom that is added, bare or in a complex, may bond to spectators, and not if one of its ligands is their like. Any other bond to one counts as another species, and so as another step. Whether such a layer would form, or last at a process's temperature, isn't tested here. Each reactant and product is at its lowest found, in a cell of its own with the whole layer. But Ni(CH2CHCH2)(Cp)* was sought by landing the free molecule, so a lower form may lie behind a barrier. A path may pass through such a form, and the values still count from the given one.", "the_layer_alone_in_rev-vdW-DF2": {"copies_by_their_bonds": {"C to 1 Al and 2 Ni": 2, "C to 1 Al": 2, "C to 1 Al and 1 Ni": 1}}, "search": "The learned potential PET-MAD began 18 scans and 40 guesses with the bonds half made, tried tops in 64 further arrangements of the spectators, and refined the lowest. A further search put DFT's top on the clean face among the spectators. DFT tried only the lowest few paths, and a lower one may exist. Moves between sites, of the spectators too, are taken to be faster than the step.", "known_errors": ["Against 15 barriers of small molecules on Ru, Rh, Ir and NiAl, derived from measurements (three are those of functionals that match molecular beams, one of them RPBE), the mean absolute error was 0.41 eV (46% of the mean size) in rev-vdW-DF2, 0.50 (55%) in r²SCAN+rVV10, 0.35 (39%) in optB88-vdW and 0.16 (18%) in RPBE. On average rev-vdW-DF2 put the 7 from the gas 0.56 eV (77%) too low, the 5 splittings on the surface 0.29 eV (31%) too low and the 3 recombinations 0.28 eV (22%) too high. In rev-vdW-DF2, 29 differences between them of over 0.2 eV (0.87 on average) were 58% off, and 86% had the right sign. So rev-vdW-DF2 missed our pass mark (0.2 eV and 25%, with differences under 50% off and 85% right in sign). RPBE met it. Trends between faces are barely tested. No measured case had a halogen, a precursor or a large ligand, or was on Mo or a silicide.", "In all 26 whole reactions that were checked against tabulated enthalpies (of metal halides, carbonyls and RuO₄), all four methods put the way from the gaseous precursor to the film too far uphill, by a mean 1.6 to 1.9 eV a molecule (47% to 57% of the mean size). Their spread doesn't show this error, and how it's shared among the steps is unknown.", "That check is of clean faces. Among spectators only two values were checked, water's binding among O on Ru and CO's barrier to burning among O on Rh (with 0.44 of a layer, against the measured 0.5), and the mean absolute error was 0.18 eV (20% of the mean size) in rev-vdW-DF2, 0.33 (37%) in r²SCAN+rVV10, 0.18 (21%) in optB88-vdW and 0.27 (30%) in RPBE. These are too few for a pass.", "A lower arrangement may exist. A fragment that is no step's reactant has seldom had such a start.", "Of 161 random states and tops on covered faces, a search twice as long from another seed found one lower by over 0.1 eV for 29 (18%), by 1.12 eV at most, and only a higher one for 25. It found one for 1 of the 2 that had none.", "In 14 random cases with no spin in the narrower cells, VASP's r²SCAN+rVV10 gave the saddles' heights over their two ends within 0.008 eV of this program's on average (1.0% of their mean size), and 0.04 eV at worst."], "outcome": "The top is a saddle that was converged on DFT's forces, with a negative curvature along its mode. DFT relaxations from its two sides gave the structures before and after it. Those could stop at 0.05 eV/Å, so either may be a shelf and no true minimum.", "top_above_the_reactants_eV": {"covered": {"rev-vdW-DF2": 1.14, "r²SCAN+rVV10": 1.13, "optB88-vdW": 1.24, "RPBE": 1.68, "range": "0.55 eV, 42% of their mean size (0.11 eV without RPBE)"}, "clean": {"rev-vdW-DF2": 0.97, "r²SCAN+rVV10": 0.89, "optB88-vdW": 1.06, "RPBE": 1.39}}, "top_above_the_free_molecule_eV": {"covered": {"rev-vdW-DF2": 0.48, "r²SCAN+rVV10": 0.41, "optB88-vdW": 0.39, "RPBE": 2.01, "range": "1.62 eV, 197% of their mean size (0.09 eV without RPBE)", "signs": "agree"}, "clean": {"rev-vdW-DF2": 0.36, "r²SCAN+rVV10": 0.23, "optB88-vdW": 0.37, "RPBE": 1.57}}, "rise_of_the_top_from_the_clean_face_eV": {"rev-vdW-DF2": 0.11, "r²SCAN+rVV10": 0.19, "optB88-vdW": 0.02, "RPBE": 0.44, "range": "0.42 eV, 221% of their mean size (0.17 eV without RPBE)", "signs": "too near zero to tell"}, "rates": {"about": "By transition-state theory, at kT/h over the highest in free energy of the top and the two sides, with no tunnelling, diffusion or count of equivalent paths. Where two fragments meet, a constant is per site, and is to be multiplied by both coverages. The adsorbate's atoms vibrate harmonically on a rigid slab, with imaginary modes and those under 50 cm⁻¹ raised to that, which understates the entropy of what is loosely bound. They leave out the layer's own vibrations and the entropy of its arrangements. The products apart have no energy here, so no rise to them is counted.", "°C": [200, 300, 400], "forward": {"rev-vdW-DF2_zero_point_change_to_the_top_eV": -0.2, "rev-vdW-DF2_prefactor_over_the_top_at_300_°C_per_s": "1.3e+12", "log10_rate_constant_per_s": {"rev-vdW-DF2": [2.0, 3.9, 5.2], "r²SCAN+rVV10": [2.1, 3.9, 5.2], "optB88-vdW": [0.9, 2.9, 4.4], "RPBE": [-3.7, -0.8, 1.1], "range": [5.8, 4.7, 4.1], "range_without_RPBE": [1.2, 1.0, 0.8]}}, "from_the_gas": {"about": "Of an ideal gas that is trapped at every collision, and then either leaves or takes this step, on 15 sites a nm². It assumes a free way to where the path begins, which may be a ready hole in the layer, so the real chance may be orders of magnitude lower.", "collisions_per_site_and_s_at_10_Pa": [6300.0, 5700.0, 5300.0], "log10_chance_per_collision_if_the_way_in_is_free": {"rev-vdW-DF2": [-8.4, -7.7, -7.1], "r²SCAN+rVV10": [-7.8, -7.1, -6.6], "optB88-vdW": [-7.5, -6.9, -6.4], "RPBE": [-24.8, -21.2, -18.6], "range": [17.3, 14.3, 12.2], "range_without_RPBE": [0.9, 0.8, 0.7]}}}, "in_rev-vdW-DF2": {"apart": {"Ni(CH2CHCH2)(Cp)*": "no bond to the slab", "H*": "H to 1 Al and 2 Ni"}, "along_the_path": {"before": {"eV_against_the_top_on_the_structures_mesh": -1.14, "parting_C7–H8_Å": 1.1, "bonded": "it lies clear of the slab"}, "top": {"eV_against_the_top_on_the_structures_mesh": 0.0, "parting_C7–H8_Å": 1.68, "bonded": "C to 1 Ni; H to 1 Ni"}, "after": {"eV_against_the_top_on_the_structures_mesh": -0.66, "parting_C7–H8_Å": 2.89, "bonded": "C to 1 Al and 1 Ni; H to 1 Al and 2 Ni"}}, "at_the_top": {"bonds_to_the_slab_Å": {"C7–Ni(s)": [1.99], "H8–Ni(s)": [1.58]}, "own_bonds_Å": {"Ni1–C2": 2.0, "Ni1–C5": 1.95, "C2–C5": 1.42, "Ni1–C7": 2.14, "C5–C7": 1.44, "Ni1–H8": 1.83, "Ni1–C10": 2.08, "Ni1–C12": 2.13, "C10–C12": 1.44, "Ni1–C14": 2.22, "C12–C14": 1.42, "Ni1–C16": 2.15, "C14–C16": 1.42, "Ni1–C18": 2.1, "C10–C18": 1.42, "C16–C18": 1.44}, "bader_charge_e": -0.3, "bader_charges_e": {"Ni1": 0.56, "C2": -0.14, "C5": -0.1, "C7": -0.37, "C10": -0.12, "C12": -0.1, "C14": -0.09, "C16": -0.12, "C18": -0.12}, "work_function_eV": {"the_layer_alone": 4.12, "with_it": 3.56}, "wavenumbers_cm-1": "658i 39 45 67 72 95 122 135 189 231 265 283 333 338 425 452 505 562 575 584 707 751 775 805 809 818 829 865 872 879 909 950 981 1006 1037 1040 1058 1109 1169 1202 1243 1254 1326 1334 1362 1399 1420 1439 2962 2982 3021 3085 3111 3128 3135 3141 3154", "to_the_nearest_spectators_Å": ["H17–H(l) 2.26", "H9–H(l) 2.30", "H6–H(l) 2.54"], "structure_Å": "Ni1 0.00 0.00 3.22; C2 1.31 -1.48 2.89; H3 0.91 -2.03 2.03; H4 1.63 -2.09 3.74; C5 1.88 -0.18 2.73; H6 2.60 0.21 3.45; C7 1.35 0.69 1.71; H8 -0.21 0.16 1.41; H9 1.55 1.75 1.93; C10 -1.83 -0.57 4.02; H11 -2.39 -1.45 3.70; C12 -0.87 -0.53 5.09; H13 -0.55 -1.38 5.69; C14 -0.42 0.81 5.24; H15 0.32 1.16 5.96; C16 -1.04 1.59 4.23; H17 -0.89 2.65 4.07; C18 -1.94 0.74 3.50; H19 -2.59 1.05 2.68; Ni(s) 0.45 0.34 -0.02; H(l) -0.76 3.02 1.84; H(l) 1.27 3.99 2.36; H(l) 4.37 1.70 2.42"}}, "notes": ["In RPBE the reactant lies above the free molecule at this structure, so barriers and rates from that state mean little there."], "run_times": ["a search for a fragment's layers with the learned potential PET-MAD (128 atoms): 3,520 s on 16 vCPUs (AMD EPYC).", "anneals by molecular dynamics, and relaxations with a learned potential, and not DFT (84 atoms): 90 s on one shared H100.", "relaxations with a learned potential, and not DFT (84 atoms): 2 s on one shared H100.", "rev-vdW-DF2 relaxation of a slab in our DFT code, 5 runs (84 atoms): 40 to 129 s each on 16 vCPUs (AMD EPYC, Intel Xeon).", "rev-vdW-DF2 single point on a slab in our DFT code, with a search for lower electronic states, 4 runs (84 to 103 atoms): 21 to 472 s each on 16 vCPUs (AMD EPYC, Intel Xeon).", "a search for a fragment's poses with the learned potential PET-MAD (83 atoms): 592 s on 16 vCPUs (AMD EPYC).", "a search for a step's saddles with the learned potential PET-MAD, 3 runs (83 to 103 atoms): 734 to 2,559 s each on 16 vCPUs (AMD EPYC, Intel Xeon).", "a search for a fragment's poses among spectators with the learned potential PET-MAD (103 atoms): 427 s on 16 vCPUs (Intel Xeon).", "rev-vdW-DF2 search for a saddle and its ends in our DFT code, with the learned potential PET-MAD choosing the steps, 3 runs (103 atoms): 712 to 1,390 s each on 16 vCPUs (AMD EPYC, Intel Xeon).", "r²SCAN+rVV10 single point on a slab in our DFT code, with a search for lower electronic states, 2 runs (84 to 103 atoms): 91 to 166 s each on 16 vCPUs (AMD EPYC).", "optB88-vdW single point on a slab in our DFT code, with a search for lower electronic states, 2 runs (84 to 103 atoms): 36 to 148 s each on 16 vCPUs (AMD EPYC, Intel Xeon).", "RPBE single point on a slab in our DFT code, with a search for lower electronic states, 2 runs (84 to 103 atoms): 59 to 66 s each on 16 vCPUs (Intel Xeon).", "rev-vdW-DF2 force constants of an adsorbate by finite differences in our DFT code, 4 runs (103 atoms): 311 to 736 s each on 16 vCPUs (AMD EPYC, Intel Xeon)."]}